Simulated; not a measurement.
{"formula": "Mg3Rh2Ga9", "space_group": "Immm", "property": "optical response and colour of a metal", "method": {"name": "r²SCAN", "program": "dft", "known_error": "In our tests on 21 metals, its reflectance near 633 nm missed the measured one by 4 percentage points in the median, but by 19 to 28 in copper, TiN and AuAl₂, and in an earlier test by 38 in VN."}, "notes": ["The spectrum is that of independent particles, without local fields or spin–orbit coupling. The free electrons' damping isn't calculated, but taken as 0.1 eV. The transitions between bands are smeared by 0.1 eV, and their lifetimes, which would smooth peaks and dips, are left out.", "A reflectance is a flat surface's at normal incidence, and the colour is that of its mirror reflection in daylight. They and ε are means over polarisations. The film is free-standing and has that mean ε, and the sunlight is AM1.5G. The sphere is far smaller than the wavelength, and a value for a range is a mean over photon energy.", "The lowest plasmon is taken as the first energy at which ε₁ rises through zero with an ε₂ under 2, or under 5 if that zero is sharp. The strongest peak of energy loss can lie far higher. Over 8 eV ε₁ often grazes zero, so the plasmon can be many eV wide, and another zero could have counted. Its energy hasn't been tested against measurement."], "structure": {"cell": {"a": 4.1, "b": 9.728, "c": 11.659}, "sites": [["Mg", "2a", 0, 0, 0], ["Mg", "4i", 0, 0, 0.2977], ["Rh", "4h", 0, 0.1593, 0.5], ["Ga", "2d", 0.5, 0, 0.5], ["Ga", "8l", 0, 0.287, 0.139], ["Ga", "8l", 0, 0.369, 0.3562]], "relaxed_in": "r²SCAN", "starting_structure": "a calculated one from the Alexandria database"}, "values": {"unscreened_plasma_energy_of_free_electrons_eV": 4.74, "least_unscreened_plasma_energy_over_polarisations_eV": 3.58, "polarisation_of_plasmon_and_onset": "along a", "lowest_plasmon_eV": 14.89, "interband_onset_eV": null, "reflectance_percent": {"450 nm": 60, "550 nm": 61, "633 nm": 62, "650 nm": 62}, "permittivity_at_633_nm": {"ε1": -1.6, "ε2": 31}, "interband_ε2": {"0.5 eV": 64, "0.75 eV": 45, "1 eV": 37, "1.25 eV": 30, "1.5 eV": 30, "2 eV": 30, "3 eV": 20, "5 eV": 8.1}, "plasmonic_quality_−ε1/ε2_at_633_nm": 0.05, "colour_CIELAB": {"L*": 82, "a*": 1, "b*": 1, "C*": 1}, "sunlight_absorbed_by_an_opaque_piece_percent": 37, "daylight_through_a_10_nm_film_percent": 15, "width_of_hyperbolic_range_eV": 0.0, "absorption_of_a_small_sphere_in_water_um2_per_um3": {"400 to 700 nm": 11, "700 to 1350 nm": 4.1}, "mean_interband_ε2_from_800_to_2500_nm": 39}, "ground_state": {"method": "r²SCAN", "program": "dft", "energy_above_hull_meV_per_atom": 43, "magnetic_order": "none"}, "notes_on_the_results": {"notes": ["The free electrons' plasma energy is 4.74 eV (6.2 along a, 3.6 along b and 4.1 along c). The plasmon is given for light polarised along a, where the crystal conducts best. With the transitions between bands, the lowest plasmon lies at 14.89 eV, where that polarisation's ε₁ rises through zero and ε₂, with the free electrons' part, is 0.33.", "For light polarised along a, the ε₂ of the transitions between bands is already over 1 at 0.3 eV, the lowest energy that is looked at, so no onset is given. A clear window, in which it stays under 1 just above the plasmon, is looked for only where the plasmon lies under 5 eV.", "At 633 nm, by axis, ε is −4.7 + 27i along a, 4.3 + 39i along b and −4.4 + 29i along c.", "The absorption of a small sphere of it in water has no strong, clear peak between 0.5 and 5 eV, but rises to 61 μm² per μm³ by 5 eV. The sphere's plasmon needs ε₁ near −3.5 and a small ε₂.", "From 0.89 eV to 2.11 eV, ε₁ is negative for one polarisation and positive for another. But to count as hyperbolic it has to be larger in size than ε₂ in both, and no such range is 0.05 eV wide. Within that stretch it comes nearest at 1.50 eV, where ε is −7.3 + 25i along a, 8.8 + 29i along b and 4.1 + 37i along c."]}, "run_times": {"this_property": ["r²SCAN single point with independent-particle optics (14 atoms, 288 k-points, 144-point k-mesh for the optics, 172 bands, k·p interpolation between the k-points): 2.6 min on 4 vCPUs (AMD EPYC)."]}}